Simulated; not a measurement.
{"formula": "K2LiAgTe2", "space_group": "Ibam", "property": "band gap", "method": {"name": "HSE06, without phonons or spin–orbit coupling, but for the values that name the coupling", "program": "dft", "known_error": "In our tests on 80 compounds of Cu or Ag, HSE06 missed the measured gap by 0.35 eV on average, and was usually too narrow."}, "notes": ["The change that spin–orbit coupling makes to the gap is from HSE06 made self-consistent with it."], "structure": {"cell": {"a": 6.752, "b": 15.564, "c": 6.748}, "sites": [["K", "8j", 0.2393, 0.3328, 0], ["Li", "4a", 0, 0, 0.25], ["Ag", "4b", 0.5, 0, 0.25], ["Te", "8j", 0.2412, 0.1039, 0]], "relaxed_in": "r²SCAN+rVV10", "starting_structure": "a calculated one from the Alexandria database"}, "values": {"band_gap_eV": 2.4, "gap_type": "direct", "valence_top_at": "Γ", "conduction_bottom_at": "Γ", "least_direct_gap_eV": 2.4, "band_gap_with_spin_orbit_eV": 2.19, "least_direct_gap_with_spin_orbit_eV": 2.19}, "ground_state": {"method": "r²SCAN+rVV10", "program": "dft", "energy_above_hull_meV_per_atom": 6, "band_gap_eV": 2.04, "band_gap_with_spin_orbit_eV": 1.86, "magnetic_order": "none"}, "run_times": {"this_property": ["HSE06 single point with band energies (12 atoms, 32 k-points, bands at 4 k-points): 11 s on 16 vCPUs (AMD EPYC).", "HSE06 single point (12 atoms, 16 k-points): 8 s on 16 vCPUs (Intel Xeon).", "HSE06+SOC single point (12 atoms, 16 k-points): 31 s on 16 vCPUs (AMD EPYC).", "Together these used 13 vCPU-minutes."]}}